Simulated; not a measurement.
{"formula": "CsSCN", "space_group": "Pnma", "property": "relaxed structure and formation energy", "method": {"name": "r²SCAN+rVV10", "program": "dft", "known_error": "On compounds with a large volume per atom in our tests, it missed measured formation enthalpies by 0.06 eV per atom and volumes by 1.7% on average. Its competing phases and elements may have used one too. Put on one zero, their energies agreed within 0.13 meV per atom in nine of ten, but about one magnetic run in fifty ended in another state."}, "notes": ["A learned potential took the relaxation's first steps, and DFT finished it. No distortion of lower symmetry was looked for, except any that an order of spins or orbitals brings, so the crystal may be unstable against one.", "The hull is built from a list of measured and predicted phases of these elements, in the same method. Most of those were relaxed by a learned potential and then loosely by DFT, which in a few left the potential's cell as it was.", "Our list of phases has no other structure of this formula, so none was compared.", "The gap in r²SCAN+rVV10 is typically 20 to 30% too narrow, by our tests."], "values": {"formation_energy_eV_per_atom": -0.583, "energy_above_hull_meV_per_atom": 9, "cohesive_energy_eV_per_atom": 4.67, "band_gap_eV": 4.65, "gap_is_direct": true, "least_direct_gap_eV": 4.65, "density_g_per_cm3": 3.12, "volume_Å3_per_atom": 25.44, "magnetic_order": "none", "dimensions_of_bonding": 3, "is_polar": false, "nearest_neighbours_Å": {"C–N": 1.18, "C–S": 1.63, "Cs–N": 3.13}, "neighbours": {"Cs": "4 N (1 at 3.13, 1 at 3.16 and 2 at 3.32 Å), 2 C at 3.35 Å and 4 S (1 at 3.66, 1 at 3.72 and 2 at 3.83 Å) [1 more C at 3.76 Å]", "C": "1 N at 1.18 Å, 1 S at 1.63 Å (N–C–S 178°) and 2 Cs at 3.35 Å", "N": "1 C at 1.18 Å and 4 Cs (1 at 3.13, 1 at 3.16 and 2 at 3.32 Å)", "S": "1 C at 1.63 Å and 4 Cs (1 at 3.66, 1 at 3.72 and 2 at 3.83 Å)"}, "lowest_mixture_of_other_formulas": [{"formula": "Cs2S2", "space_group": "Pbam", "share_of_atoms": 0.5, "formation_energy_eV_per_atom": -1.16, "structure_is_by_analogy": true}, {"formula": "N2", "space_group": "P4_2/mnm", "share_of_atoms": 0.25, "formation_energy_eV_per_atom": -0.047, "structure_is_from": "the Materials Project"}, {"formula": "C", "share_of_atoms": 0.25}], "energy_above_that_mixture_meV_per_atom": 9}, "measured": ["The measured Debye temperature is 132 K, with the constants measured at room temperature, from the elastic constants, on a single crystal (Irving et al., Australian Journal of Physics, 1983).", "Measured: density 2.98 g/cm³ (orthorhombic).", "Measured: formation enthalpy -50 kcal/mol (298 K, thiocyanate).", "Measured: formation enthalpy -50 kcal/mol, or -0.542 eV/atom (298 K, thiocyanate).", "Measured: volume 26.31 Å³/atom (diffraction)."], "structure": {"cell": {"a": 7.885, "b": 6.186, "c": 8.346}, "sites": [["Cs", "4c", 0.1768, 0.25, 0.1094], ["C", "4c", 0.1697, 0.25, 0.5605], ["N", "4c", 0.2845, 0.25, 0.4698], ["S", "4c", 0.0153, 0.25, 0.6906]], "relaxed_in": "r²SCAN+rVV10", "before_relaxation": {"source": "a calculated one from the Materials Project", "space_group": "Pnma", "cell": {"a": 8.129, "b": 6.44, "c": 8.51}, "sites": [["Cs", "4c", 0.1805, 0.25, 0.1048], ["C", "4c", 0.1735, 0.25, 0.5589], ["N", "4c", 0.285, 0.25, 0.4678], ["S", "4c", 0.0241, 0.25, 0.6874]]}}, "notes_on_the_results": {"notes": ["The formation energy is relative to bcc Cs, graphite, N₂ molecules and orthorhombic S₈.", "The Cs₂S₂ in the mixture lies 13 meV per atom below a measured form, which is in space group Immm (COD 1529661).", "The relaxed crystal is itself among the listed phases, one from the Materials Project, and the Materials Project or the COD lists a sample in its space group.", "No moments survive from a start with parallel spins.", "The band gap is direct, at a point near k = (0, 0.2, 0.5). The valence bands are as high at a point near k = (0, 0, 0.42), to within 0.01 eV. Here k is in the reciprocal axes of the conventional cell."]}, "run_times": {"relaxation_and_ground_state": ["r²SCAN+rVV10 single point (16 atoms, 24 k-points, spin-polarised): 16 s on 4 vCPUs (Intel Xeon).", "r²SCAN+rVV10 single point (16 atoms, 96 k-points): 4 s on 16 vCPUs (AMD EPYC).", "r²SCAN+rVV10 relaxation (16 atoms, 24 k-points, 6 steps): 6 s on 16 vCPUs (AMD EPYC).", "r²SCAN+rVV10 single point with band energies (16 atoms, 24 k-points, bands at 36 k-points): 7 s on 16 vCPUs (AMD EPYC).", "r²SCAN+rVV10 single point with band energies, 2 runs (16 atoms, 24 k-points): 9 s (bands at 12 k-points) and 10 s (bands at 7 k-points) on 4 vCPUs (Intel Xeon).", "Together these used 6.9 vCPU-minutes."]}}